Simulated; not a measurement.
{"formula": "Sn3GeBr8", "space_group": "R-3m", "property": "effective masses", "method": {"name": "r²SCAN+rVV10 without spin–orbit coupling or phonons, as the bare bands' conductivity masses, averaged over each edge's carriers at 300 K", "program": "The DFT code and BoltzTraP2 26.3.1", "known_error": "In our tests against HSE06 with spin–orbit coupling, r²SCAN's mean masses were 8% off for the electrons of 12 semiconductors and 13% off for the holes of nine, which were mostly too light."}, "notes": ["A carrier's mass is the harmonic mean over directions.", "The distance to the next band is the least at one k-point, among the states within 0.1 eV of the edge.", "Spin–orbit coupling on its heavy atoms can change the masses markedly.", "Coordinates of k are in the reciprocal axes of the conventional cell.", "The remaining notes are on the crystal's structure and ground state.", "The gap of a halide in r²SCAN+rVV10 is typically 25 to 35% too narrow, by our tests."], "values": {"electron_mass_mₑ": 0.45, "electron_masses_by_direction_mₑ": {"in the ab plane": 0.33, "along c": 2.0}, "electron_density_of_states_mass_mₑ": 0.56, "effective_density_of_conduction_states_at_300_K_per_cm3": 1.1e+19, "conduction_bottom_at": "zone-boundary point k = (0, 0, 1.5)", "distance_to_the_next_conduction_band_eV": 0.89, "hole_mass_mₑ": 1.7, "hole_masses_by_direction_mₑ": {"in the ab plane": 2.0, "along c": 1.4}, "hole_density_of_states_mass_mₑ": 5.3, "effective_density_of_valence_states_at_300_K_per_cm3": 3.1e+20, "valence_top_at": "zone-boundary point k = (0, 0.5, 1)", "distance_to_the_next_valence_band_eV": 0.0}, "structure": {"cell": {"a": 8.463, "c": 19.041}, "sites": [["Sn", "9d", 0.5, 0, 0.5], ["Ge", "3b", 0, 0, 0.5], ["Br", "6c", 0, 0, 0.2554], ["Br", "18h", 0.1582, 0.8418, 0.586]], "relaxed_in": "r²SCAN+rVV10", "starting_structure": "a calculated one from the Alexandria database"}, "ground_state": {"method": "r²SCAN+rVV10", "program": "dft", "energy_above_hull_meV_per_atom": 49, "magnetic_order": "none"}, "run_times": {"this_property": ["r²SCAN+rVV10 single point with band energies (12 atoms, 3×3×3 k-mesh, bands at 19 k-points): 13 s on 4 vCPUs (Intel Xeon).", "r²SCAN+rVV10 single point with band energies, 5 runs (12 atoms, 3×3×3 k-mesh): from 12 s (bands at 133 k-points) to 36 s (bands at 320 k-points) on 16 vCPUs (Intel Xeon), summing to 1.9 min.", "BoltzTraP2, band interpolation and Boltzmann transport (12 atoms, 5 bands, 518 irreducible k-points): 14 s on 4 vCPUs (Intel Xeon).", "Together these used 33 vCPU-minutes."]}}